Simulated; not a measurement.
{"formula": "Zr2Pd", "space_group": "I4/mcm", "property": "optical response and colour of a metal", "method": {"name": "r²SCAN", "program": "dft", "known_error": "In our tests on 21 metals, its reflectance near 633 nm missed the measured one by 4 percentage points in the median, but by 19 to 28 in copper, TiN and AuAl₂, and in an earlier test by 38 in VN."}, "notes": ["The spectrum is that of independent particles, without local fields or spin–orbit coupling. The free electrons' damping isn't calculated, but taken as 0.1 eV. The transitions between bands are smeared by 0.1 eV, and their lifetimes, which would smooth peaks and dips, are left out.", "A reflectance is a flat surface's at normal incidence, and the colour is that of its mirror reflection in daylight. They and ε are means over polarisations. The film is free-standing and has that mean ε, and the sunlight is AM1.5G. The sphere is far smaller than the wavelength, and a value for a range is a mean over photon energy.", "The lowest plasmon is taken as the first energy at which ε₁ rises through zero with an ε₂ under 2, or under 5 if that zero is sharp. The strongest peak of energy loss can lie far higher. Over 8 eV ε₁ often grazes zero, so the plasmon can be many eV wide, and another zero could have counted. Its energy hasn't been tested against measurement."], "values": {"unscreened_plasma_energy_of_free_electrons_eV": 2.8, "least_unscreened_plasma_energy_over_polarisations_eV": 2.65, "polarisation_of_plasmon_and_onset": "along c", "lowest_plasmon_eV": 12.33, "interband_onset_eV": null, "reflectance_percent": {"450 nm": 55, "550 nm": 61, "633 nm": 64, "650 nm": 63}, "permittivity_at_633_nm": {"ε1": -8.4, "ε2": 23}, "interband_ε2": {"0.5 eV": 112, "0.75 eV": 78, "1 eV": 61, "1.25 eV": 43, "1.5 eV": 31, "2 eV": 22, "3 eV": 12, "5 eV": 8.6}, "plasmonic_quality_−ε1/ε2_at_633_nm": 0.36, "colour_CIELAB": {"L*": 82, "a*": 2, "b*": 6, "C*": 7}, "sunlight_absorbed_by_an_opaque_piece_percent": 35, "daylight_through_a_10_nm_film_percent": 24, "width_of_hyperbolic_range_eV": 0.0, "absorption_of_a_small_sphere_in_water_um2_per_um3": {"400 to 700 nm": 17, "700 to 1350 nm": 3.9}, "mean_interband_ε2_from_800_to_2500_nm": 61}, "structure": {"cell": {"a": 6.686, "c": 5.411}, "sites": [["Zr", "8h", 0.1581, 0.6581, 0], ["Pd", "4a", 0, 0, 0.25]], "relaxed_in": "r²SCAN", "starting_structure": "a guess, made by putting other elements into another crystal's structure, and relaxing or resizing it with learned potentials"}, "ground_state": {"method": "r²SCAN", "program": "dft", "energy_above_hull_meV_per_atom": 15, "magnetic_order": "none"}, "notes_on_the_results": {"notes": ["The free electrons' plasma energy is 2.80 eV (2.7 across c and 3.1 along c). The plasmon is given for light polarised along c, where the crystal conducts best. That polarisation's ε₁ first rises through zero at 0.54 eV, but with an ε₂ of 83 that is too damped to count as a plasmon. The lowest zero that is sharp, or has little loss, is the plasmon at 12.33 eV.", "For light polarised along c, the ε₂ of the transitions between bands is already over 1 at 0.3 eV, the lowest energy that is looked at, so no onset is given. A clear window, in which it stays under 1 just above the plasmon, is looked for only where the plasmon lies under 5 eV.", "At 633 nm, depending on the polarisation, it reflects 62% across c and 68% along c, a contrast of 6 points.", "The absorption of a small sphere of it in water has no strong, clear peak between 0.5 and 5 eV, but rises to 61 μm² per μm³ by 5 eV. The sphere's plasmon needs ε₁ near −3.5 and a small ε₂.", "From 0.54 eV to 1.05 eV, ε₁ is negative for one polarisation and positive for another, and that is the widest of several such stretches. But to count as hyperbolic it has to be larger in size than ε₂ in both, and no such range is 0.05 eV wide. Within that stretch it comes nearest at 0.64 eV, where ε is −20 + 101i across c and 8.9 + 80i along c.", "The remaining notes are on the crystal's structure and ground state.", "The crystal lies 15 meV per atom above another structure of this formula, a measured one (COD 1522408) in space group I4/mmm."]}, "run_times": {"this_property": ["r²SCAN single point with independent-particle optics (6 atoms, 8×8×8 k-mesh, 109 bands, k·p interpolation between the k-points): 69 s on 4 vCPUs (AMD EPYC)."]}}